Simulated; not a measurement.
{"formula": "Zn2SnSiN4", "space_group": "I-4", "property": "electric field gradients and quadrupole couplings", "method": {"name": "r²SCAN", "program": "dft", "known_error": "In our tests on 74 crystals, 83 quadrupole couplings of various elements lay typically 10% from the measured ones, and within 25% four times in five, though small ones can be far off."}, "notes": ["The gradients are for atoms at rest. Vzz is the tensor's principal value of largest size. A coupling is the size of eQVzz/h, for the isotope's tabulated quadrupole moment Q (Stone, IAEA, INDC(NDS)-0833, 2021). A site's number counts its element's sites in the structure's order.", "Spin–orbit coupling is left out, which can move the gradients at and beside Sn. In our tests it moved some heavy elements' by next to nothing, and Bi's in Bi₂Se₃ by over half.", "The remaining notes are on the crystal's structure and ground state.", "The gap in r²SCAN is typically 20 to 30% too narrow, by our tests."], "structure": {"cell": {"a": 4.589, "c": 8.936}, "sites": [["Zn", "2a", 0, 0, 0], ["Zn", "2c", 0, 0.5, 0.25], ["Sn", "2b", 0, 0, 0.5], ["Si", "2d", 0, 0.5, 0.75], ["N", "8g", 0.2197, 0.2762, 0.8626]], "relaxed_in": "r²SCAN", "starting_structure": "a calculated one from the Open Quantum Materials Database"}, "values": {"sites": {"Zn1": {"Vzz_1e21_V_per_m2": -1.2, "asymmetry": 0.0, "isotope": "67Zn", "quadrupole_coupling_size_MHz": 3.54, "highest_NQR_line_MHz": 1.06}, "Zn2": {"Vzz_1e21_V_per_m2": 5.5, "asymmetry": 0.0, "isotope": "67Zn", "quadrupole_coupling_size_MHz": 16.2, "highest_NQR_line_MHz": 4.87}, "Sn": {"Vzz_1e21_V_per_m2": -4.25, "asymmetry": 0.0}, "Si": {"Vzz_1e21_V_per_m2": -0.057, "asymmetry": 0.0}, "N": {"Vzz_1e21_V_per_m2": 2.49, "asymmetry": 0.66, "Vzz_axis": "at 54° to its shortest bond (to Si)", "isotope": "14N", "quadrupole_coupling_size_MHz": 1.23, "highest_NQR_line_MHz": 1.13}}}, "ground_state": {"method": "r²SCAN", "program": "dft", "energy_above_hull_meV_per_atom": 26, "magnetic_order": "none"}, "notes_on_the_results": {"notes": ["By Löwdin's projections, N's p orbital along the axis of Vzz holds 1.41 electrons, and the two across it 1.61 each on average. These counts move charge from anions to cations, so they compare only between sites with like neighbours, and to about 0.03 electron. In our tests an imbalance of under 0.2 electron followed the gradient poorly."]}, "run_times": {"this_property": ["r²SCAN single point with electric field gradients (8 atoms, 432 k-points): 13 s on 4 vCPUs (AMD EPYC).", "r²SCAN single point (8 atoms, 432 k-points): 9 s on 4 vCPUs (AMD EPYC).", "Together these used 88 vCPU-seconds."]}}